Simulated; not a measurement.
{"formula": "Rb2PuI2Br4", "space_group": "C2/m", "property": "effective masses", "method": {"name": "r²SCAN+rVV10 without spin–orbit coupling or phonons, as the bare bands' conductivity masses, averaged over each edge's carriers at 300 K", "program": "The DFT code and BoltzTraP2 26.3.1", "known_error": "We have no test on magnets or on bands as narrow as its electrons', whose masses depend strongly on the functional, and whose real carriers often hop as small polarons."}, "notes": ["A carrier's mass is the harmonic mean over directions.", "The distance to the next band is the least at one k-point, among the states within 0.1 eV of the edge.", "The moments are held in their order, which a real crystal may have lost at 300 K. Another order, even of nearly the same energy, can halve or double a heavy mass.", "Values are capped at 50 mₑ. A heavier mass is only rough, and the interpolation's noise can make it far too light.", "In reality an actinide's 5f bands are much changed by spin–orbit coupling and by correlation, which are left out, so the figures for any edge that is made of them are only a rough guide.", "The remaining notes are on the crystal's structure and ground state.", "A partly filled 5f shell has several states in r²SCAN, and a calculation can end in one that is up to 0.1 eV per atom above the lowest, with another gap and another ranking of the magnetic orders. An order of the 5f electrons can distort a crystal far more here than it really does: in our tests it strained a cubic one by 3.5%.", "r²SCAN puts the filled 5f levels of plutonium too high and the empty ones too low, so the real gap may be much wider than r²SCAN's, as it was by 1.5 to 2 eV in our tests of three dioxides.", "r²SCAN+rVV10 can choose the wrong magnetic order, or give one to a crystal that really has none."], "caution": "Some of these results are doubtful; see the notes after them.", "values": {"electron_mass_mₑ": 13, "electron_masses_by_direction_mₑ": {"at 21° from the normal to the ab plane": 5.8, "along b": 17, "along [10−1]": "over 50"}, "electron_density_of_states_mass_mₑ": 8.3, "effective_density_of_conduction_states_at_300_K_per_cm3": 6e+20, "distance_to_the_next_conduction_band_of_its_spin_eV": 0.22, "hole_mass_mₑ": 2.7, "hole_masses_by_direction_mₑ": {"at 21° from the normal to the ab plane": 1.1, "along b": 4.6, "along [10−1]": "over 50"}, "hole_density_of_states_mass_mₑ": 3.8, "effective_density_of_valence_states_at_300_K_per_cm3": 1.9e+20, "distance_to_the_next_valence_band_of_its_spin_eV": 0.16}, "structure": {"cell": {"a": 13.618, "b": 7.654, "c": 7.851, "beta": 122.79}, "sites": [["Rb", "4i", 0.2399, 0, 0.7047], ["Pu", "2a", 0, 0, 0], ["I", "4i", 0.2591, 0, 0.1929], ["Br", "8j", 0.0332, 0.2486, 0.2795]], "relaxed_in": "r²SCAN+rVV10", "starting_structure": "a calculated one from the Alexandria database"}, "ground_state": {"method": "r²SCAN+rVV10", "program": "dft", "energy_above_hull_meV_per_atom": 34, "magnetic_order": "antiferromagnetic"}, "notes_on_the_results": {"notes": ["Electrons: 5.83 mₑ at 21° from the normal to the ab plane, 17.4 along b and 4500 along [10−1], with a harmonic mean of 13.1. Their density-of-states mass, with all bands and valleys, is 8.26 mₑ. At the edge's own wavevector, the next band of its spin lies 0.36 eV higher. Among the states within 0.1 eV of the edge, that vertical distance falls to about 0.22 eV.", "Holes: 1.11 mₑ at 21° from the normal to the ab plane, 4.57 along b and 630 along [10−1], with a harmonic mean of 2.68. Their density-of-states mass, with all bands and valleys, is 3.84 mₑ. At the edge's own wavevector, the next band of its spin lies 0.26 eV lower. Among the states within 0.1 eV of the edge, that vertical distance falls to about 0.16 eV.", "The gap of these bands, 0.80 eV, is well under HSE06's, 1.90, so their edges may be other states than the real ones, or have other shapes.", "The magnetic cell is twice as large as the crystal's primitive cell. That folds the bands, so the next band can be the same one, brought from another wavevector.", "The remaining notes are on the crystal's structure and ground state.", "The crystal's relaxation began in space group I4/mmm with 9 atoms in the primitive cell, and didn't keep that symmetry.", "The ground state's moments on plutonium are the spins alone, without the orbital moments that spin–orbit coupling brings. The real moments on plutonium, and their order, may be quite different, or they may vanish."]}, "run_times": {"this_property": ["r²SCAN+rVV10 single point with band energies, 5 runs (18 atoms, 64 k-points, spin-polarised): from 2.5 min (bands at 25 k-points) to 5.6 min (bands at 261 k-points) on 16 vCPUs (Intel Xeon), summing to 23 min.", "BoltzTraP2, band interpolation and Boltzmann transport (18 atoms, 18 bands, 443 irreducible k-points): 7 s on 4 vCPUs (Intel Xeon).", "Together these used 6.2 vCPU-hours."]}}